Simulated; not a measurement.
{"formula": "Li2ZnSnS4", "space_group": "Pc", "property": "orbital make-up of the electronic states", "method": {"name": "r²SCAN, with Löwdin's projections of the states", "program": "our DFT code", "known_error": "In our tests on 61 crystals, our DFT code and VASP agreed within 0.05 eV on a centre and 1 point on a share nine times in ten, but another choice of orbitals often changes a share by 10 to 60% of itself, and typically moves a centre by 0.1 eV, or by 0.3 for an early metal's d and 0.7 for a metal's p."}, "notes": ["Our DFT code projects the states on free atoms' orbitals, made orthogonal by Löwdin's method, and our own script averages over energy, so counts and shares are approximate.", "A shell's centre is the mean energy of the middle 80% of its filled states, over all its element's atoms, and its marks are the means around their 10% and 90% points. Its count includes its share of the bonds, so a formally empty shell has one too.", "In our tests against measurement (in arXiv:1505.05245 and arXiv:2007.11150), r²SCAN put the d states of Zn and Cd 1.6 to 3.2 eV too high.", "Energies are from the valence-band top, and states are counted down to −17 eV. A shell may have gaps between its marks, so its centre is a mean and needn't be a level. Weight in a distant band can pull a mark far out, and the centre too.", "The shares of the highest filled and the lowest empty state are means over any states that are degenerate with them. Those within 0.3 eV can differ, since a flatter band nearby can outweigh that state.", "The rest of the states lies in shells that aren't named, such as most elements' outer s, or in no orbital, as between the atoms. At the lowest empty state it is so large that the named shells are a poor description. Most metals' empty p shells aren't projected on, so their neighbours' counts and shares take in part of that weight.", "These states are calculated without spin–orbit coupling, which would split Sn 5p.", "The remaining notes are on the crystal's structure and ground state.", "The gap in r²SCAN is typically 20 to 30% too narrow, by our tests."], "structure": {"cell": {"a": 6.393, "b": 6.734, "c": 10.211, "beta": 128.72}, "sites": [["Li", "2a", 0, 0.1633, 0], ["Li", "2a", 0.253, 0.3346, 0.7535], ["Zn", "2a", 0.7475, 0.3263, 0.2506], ["Sn", "2a", 0.4989, 0.1724, 0.5024], ["S", "2a", 0.116, 0.1799, 0.4964], ["S", "2a", 0.3832, 0.3271, 0.2529], ["S", "2a", 0.6262, 0.1657, 0.0087], ["S", "2a", 0.866, 0.3446, 0.7487]], "relaxed_in": "r²SCAN", "starting_structure": "a calculated one from the Materials Project"}, "values": {"filled_shells": {"Zn 3d": {"electrons_per_atom": 10.0, "centre_eV": -5.63, "lower_mark_eV": -5.9, "upper_mark_eV": -4.9}, "Sn 5s": {"electrons_per_atom": 1.1, "centre_eV": -7.93, "lower_mark_eV": -12.8, "upper_mark_eV": -5.1}, "Sn 5p": {"electrons_per_atom": 2.0, "centre_eV": null, "lower_mark_eV": null, "upper_mark_eV": -1.9}, "S 3p": {"electrons_per_atom": 5.0, "centre_eV": -1.72, "lower_mark_eV": -4.4, "upper_mark_eV": -0.5}}, "shares_within_0.3_eV_of_the_valence_band_top_percent": {"S 3p": 95, "Zn 3d": 3, "the rest": 2}, "shares_within_0.3_eV_of_the_conduction_band_bottom_percent": {"S 3p": 45, "Sn 5s": 30, "Sn 5p": 2, "the rest": 23}, "shares_of_the_highest_filled_state_percent": {"S 3p": 95, "Zn 3d": 3, "the rest": 2}, "shares_of_the_lowest_empty_state_percent": {"S 3p": 34, "Sn 5s": 24, "the rest": 41}}, "ground_state": {"method": "r²SCAN", "program": "our DFT code", "energy_above_hull_meV_per_atom": 0, "magnetic_order": "none"}, "notes_on_the_results": {"notes": ["Part of Sn 5p lies far down, among the s bands, which pull its lower mark down to −11.8 eV, and can pull its centre too, which comes out at −5.24 eV, so neither is given as a value."]}, "run_times": {"this_property": ["Our DFT code, r²SCAN single point with density of states (16 atoms, 4×4×4 k-mesh, 567-point k-mesh for the density of states): 44 s on 16 vCPUs (AMD EPYC)."]}}